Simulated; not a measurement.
{"formula": "AlAs", "space_group": "F-43m", "property": "point defect", "of": {"defect": "Al vacancy"}, "method": {"name": "HSE06 supercell at one k-point, with the atoms relaxed from where r²SCAN left them after a search in PBEsol, and corrected for its size, with r²SCAN's changes of energy in a larger supercell of 128 atoms", "program": "VASP 6.6.1, with our DFT code for the band gap and the permittivities, and pydefect 0.10.1 for the correction", "known_error": "This sort of defect wasn't checked systematically, but donors' levels deeper than 0.1 eV were 0.3 eV from measured ones on average, and anion vacancies' 0.5 eV; it binds localised holes less deeply than our study in r²SCAN, by up to 2 eV in the widest gaps; those tests had no larger supercell and no relaxation in the hybrid."}, "notes": ["At a charge of −1 or above, the vacancy's holes can bond the anions around it in many ways. So further starting structures brought those anions together, or moved one towards the empty site. The most promising new structures, if any, were also relaxed in r²SCAN, and count where it finds them clearly lower. A still lower one isn't ruled out.", "The remaining notes are on the crystal's structure and ground state.", "The gap in r²SCAN is typically 20 to 30% too narrow, by our tests."], "caution": "Some of these results are doubtful; see the notes after them.", "values": {"host_band_gap_eV": 2.09, "stable_charges": [1, -1, -2, -3], "further_charges_may_be_stable": true, "transition_levels": [{"charges": "+1/-1", "above_valence_band_eV": 0.78, "below_conduction_band_eV": 1.31}, {"charges": "-1/-2", "above_valence_band_eV": 1.26, "below_conduction_band_eV": 0.84}, {"charges": "-2/-3", "above_valence_band_eV": 1.42, "below_conduction_band_eV": 0.67}]}, "structure": {"cell": {"a": 5.678}, "sites": [["Al", "4a", 0, 0, 0], ["As", "4c", 0.25, 0.25, 0.25]], "relaxed_in": "r²SCAN", "starting_structure": "a measured one from the Crystallography Open Database"}, "ground_state": {"method": "r²SCAN", "program": "our DFT code", "energy_above_hull_meV_per_atom": 0, "magnetic_order": "none"}, "notes_on_the_results": {"notes": ["Charges from +1 to −3 were calculated, in a supercell of 54 atoms whose images lie 12.0 Å apart. There, at one mean-value k-point, away from Γ, VASP relaxed 24 defect structures with PBEsol, and then, with r²SCAN, the best at each charge that the defect held. A relaxation stops, often at its first step in the second functional, once it is predicted to gain under 4 meV more in the first or 8 meV in the second, and that gain is counted. One that runs out of steps may have up to 50 meV left. The size correction (after Kumagai and Oba) uses a static permittivity of 10.2.", "VASP then relaxed the perfect cell and six of the defect's structures in HSE06, on the same lattice. The perfect cell's atoms hardly moved. The valence-band top is the perfect cell's highest level, moved by r²SCAN's step from its k-point to the true top, and the gap of 2.1 eV is HSE06's by our DFT code.", "A hybrid can put a charge's structures and spins in another order than r²SCAN does, and tends to favour bonds between anions. So any other one that r²SCAN had relaxed was to be repeated too, if by r²SCAN's differences of energy it would come within 0.5 eV of being stable in HSE06, or within 0.8 eV where it has more such bonds than r²SCAN's choice. That added one relaxation, at a charge of 0, but that changes none of the stable states. These states were compared only in the first supercell.", "With r²SCAN, VASP also relaxed the states that are stable or nearly so in a larger supercell, of 128 atoms whose images lie 16.1 Å apart, and corrected them likewise. That changed their energies by +0.13 eV at +1, +0.04 eV at 0, +0.15 eV at −1, +0.17 eV at −2 and −0.05 eV at −3. HSE06 wasn't run in that cell, and its energies at those charges are given the same changes. A still larger cell might move a level by up to as much again, either way.", "As the Fermi level rises through the gap, the defect's charge goes from +1 to −1, then −2, then −3. (+1/−1) lies 0.78 eV above the valence-band top and 1.31 eV below the conduction-band bottom. It takes more than one electron at once, but there the charge 0 lies 0.09 eV higher, so near that a negative U isn't shown. (−1/−2) lies 1.26 eV above the valence-band top and 0.84 eV below the conduction-band bottom. (−2/−3) lies 1.42 eV above the valence-band top and 0.67 eV below the conduction-band bottom.", "At a charge of −3, its 4 nearest As (at first 2.46 Å away) move about 0.25 Å inwards. At a charge of −2, with one unpaired electron and 57% of the atoms' spin on one As, its 4 nearest As (at first 2.46 Å away) move by up to 0.1 Å outwards and 0.3 Å inwards. At a charge of −1, with two unpaired electrons and 60% of the atoms' spin on two As, its 4 nearest As (at first 2.46 Å away) move by up to 0.1 Å outwards and 0.3 Å inwards. At a charge of +1, one As atom nearby moves 2.3 Å, into the empty site, and then has 3 As at 2.50 Å.", "The defect's own relaxation in HSE06 gained 0.01 eV at +1, 0.08 eV at 0, 0.00 eV at −1, 0.01 eV at −2 and 0.01 eV at −3. With self-interaction taken out, the study in r²SCAN traps a hole 1.64 eV from the valence-band top, at a charge of −2. Methods can differ by half an eV or more on such a carrier, even on one structure.", "The following capture's numbers are only for information, and aren't settled, since one of its two states isn't counted as stable. At a charge of +1 the defect can capture an electron from the conduction-band bottom, which frees 1.23 eV. The atoms then rearrange, by 21.2 amu^½ Å in mass-weighted distance, and give 0.80 eV to phonons, so the emission peaks at 0.42 eV. Of that relaxation, 0.04 eV is the correction for the cell's size, mostly for the ions' polarisation beyond it. The motion and its forces are only those within the cell. An atom moves by 1.5 Å or more, so that distance is too long if a like site lies nearer. By the forces that set off that motion, the phonons' mean energy is 13 meV, and so the Huang–Rhys factor is 61. That makes the band 0.24 eV wide at half its height in the cold, and 0.49 eV at 300 K. The two states' parabolas cross 0.06 eV up, which is the classical barrier to capture without light. Any error in HSE06's gap passes into these energies. This capture is at the level (+1/0), 0.87 eV above the valence-band top and 1.23 eV below the conduction-band bottom. That isn't among the levels above, since the state at a charge of 0 misses being stable by 0.09 eV where it comes nearest. In that state, with one unpaired electron and 81% of the atoms' spin on three As, its 4 nearest As (at first 2.46 Å away) move by up to 0.2 Å outwards and 0.4 Å inwards.", "No charge more positive than +1 was calculated, though one was stable low in the gap for most such vacancies that we took further, so a level may be missing. Each charge's spin was chosen at a k-point that splits degenerate levels, and in PBEsol unless another came close there, so a higher one may be the true one. At a charge of +1 it has in effect become As on Al's site beside a vacancy of As. No barrier to that change was calculated, so a plain vacancy may persist, with other levels. Only the nearest neighbours are listed, so longer bonds may be left out.", "The charge −2 is stable by only 0.08 eV, which is within this method's error, so it may not be stable at all."]}, "run_times": {"this_property": ["Our DFT code, r²SCAN single point (2 atoms, 6×6×6 k-mesh): 4 s on 4 vCPUs (AMD EPYC).", "Our DFT code, HSE06 single point with band energies (2 atoms, 6×6×6 k-mesh, bands at 1 k-point): 5 s on 16 vCPUs (AMD EPYC).", "Our DFT code, r²SCAN single point with band energies (2 atoms, 7×7×7 k-mesh, bands at 4 k-points): 5 s on 4 vCPUs (AMD EPYC).", "Our DFT code, r²SCAN DFPT Γ-point phonons, permittivity and Born charges with their ground state (2 atoms, 7×7×7 k-mesh, further k-points of its own for the field's response): 6 s on 4 vCPUs (AMD EPYC).", "pydefect, finite-size charge corrections, 44 runs: 1 to 3 s each on 4 vCPUs, summing to 91 s.", "Its runs, timed or not, include those on the perfect crystal, and the semilocal search for the defect's structures."]}}